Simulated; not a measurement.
{"formula": "La2O3", "space_group": "P-3m1", "property": "relaxed structure and ground state", "method": {"name": "r²SCAN", "program": "dft", "in_general": "The crystal is relaxed with density functional theory in a plane-wave PAW code, using r²SCAN, a meta-GGA functional, with spin. DFT starts from a learned potential's guess (PET-MAD or PET-OMat) where that lies near the starting structure, and from the starting structure too where the guess goes far. A few collinear magnetic orders are tried wherever a moment survives, and the relaxation keeps the starting symmetry unless such an order lowers it. All this is at 0 K, for perfectly ordered crystals, without zero-point energy, spin–orbit coupling, a Hubbard U or long-range dispersion forces."}, "values": {"volume_Å3_per_atom": 16.43, "density_g_per_cm3": 6.58, "formation_energy_eV_per_atom": -3.683, "cohesive_energy_eV_per_atom": 6.96, "band_gap_eV": 4.23, "least_direct_gap_eV": 4.35, "magnetic_order": "none"}, "structure": {"cell": {"a": 3.935, "c": 6.126}, "sites": [["La", "2d", "1/3", "2/3", 0.2461], ["O", "1a", 0, 0, 0], ["O", "2d", "1/3", "2/3", 0.6461]], "relaxed_in": "r²SCAN", "starting_structure": "a calculated one from the Materials Project", "before_relaxation": {"space_group": "P-3m1", "cell": {"a": 3.931, "c": 6.112}, "sites": [["La", "2d", "1/3", "2/3", 0.2462], ["O", "1a", 0, 0, 0], ["O", "2d", "1/3", "2/3", 0.6459]]}}, "notes_on_the_results": {"notes": ["Relaxed La₂O₃: space group P-3m1, 5 atoms in the primitive cell, 16.43 Å³ per atom, 6.58 g/cm³", "Neighbours: La has 7 O (3 at 2.37, 1 at 2.45 and 3 at 2.73 Å). O1 has 6 La at 2.73 Å. O2 has 4 La (3 at 2.37 and 1 at 2.45 Å). The shortest La–La distance is 3.78 Å.", "Formation energy: −3.683 eV per atom, from double hcp La (space group P6_3/mmc) and O₂ molecules.", "Magnetism: no moments survive from a start with parallel spins.", "Band gap (r²SCAN): 4.23 eV, indirect, from L to K. The least direct gap is 4.35 eV, at K."]}, "run_times": {"this_calculation": ["r²SCAN single point, 2 runs (5 atoms): 4 s (144 k-points, spin-polarised) and 6 s (450 k-points) on 4 vCPUs (Intel Xeon).", "r²SCAN relaxation (5 atoms, 144 k-points, 6 steps): 5 s on 4 vCPUs (Intel Xeon 6975P-C).", "r²SCAN single point with band energies, 4 runs (5 atoms, 144 k-points): from 3 s (bands at 44 k-points) to 4 s (bands at 33 k-points) on 4 vCPUs, summing to 14 s.", "Together these used 1.9 vCPU-minutes."]}}